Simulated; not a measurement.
{"formula": "C14H10Cl4", "space_group": "P2_1", "property": "band gap", "method": {"name": "HSE06, without phonons or spin–orbit coupling, but for the values that name the coupling", "program": "dft", "known_error": "In our tests on crystals of molecules or rare-gas atoms, HSE06's gap was 2 to 4.6 eV narrower than our G₀W₀'s and 3.8 narrower than one measured band gap, though 0.3 above one edge of absorption."}, "notes": ["Coordinates of k are in the reciprocal axes of the conventional cell."], "structure": {"cell": {"a": 6.086, "b": 11.929, "c": 9.336, "beta": 105.54}, "sites": [["C", "2a", 0.0103, 0, 0.0569], ["C", "2a", -0.0037, 0.6679, 0.2472], ["C", "2a", 0.0456, 0.0882, 0.2979], ["C", "2a", 0.0786, 0.9935, 0.9122], ["C", "2a", 0.08, 0.8737, 0.8554], ["C", "2a", 0.0781, 0.5685, 0.2023], ["C", "2a", 0.1166, 0.0748, 0.1692], ["C", "2a", 0.138, 0.5264, 0.6837], ["C", "2a", 0.1425, 0.743, 0.3401], ["C", "2a", 0.1732, 0.4385, 0.9207], ["C", "2a", 0.2478, 0.4516, 0.7939], ["C", "2a", 0.3095, 0.5435, 0.2568], ["C", "2a", 0.3729, 0.7176, 0.3882], ["C", "2a", 0.458, 0.6171, 0.35], ["H", "2a", 0.086, 0.333, 0.1734], ["H", "2a", 0.0788, 0.8217, 0.3703], ["H", "2a", 0.1307, 0.149, 0.3801], ["H", "2a", 0.1828, 0.1893, 0.7946], ["H", "2a", 0.196, 0.5379, 0.5845], ["H", "2a", 0.2528, 0.0247, 0.9318], ["H", "2a", 0.2606, 0.3786, 1.004], ["H", "2a", 0.3796, 0.4667, 0.2252], ["H", "2a", 0.3925, 0.4036, 0.7814], ["H", "2a", 0.3626, 0.097, 0.6101], ["Cl", "2a", 0.1746, 0.8727, 0.6898], ["Cl", "2a", 0.2631, 0.7866, 0.9924], ["Cl", "2a", 0.341, 0.1587, 0.1491], ["Cl", "2a", 0.4395, 0.3159, 0.5074]], "relaxed_in": "r²SCAN+rVV10", "starting_structure": "a measured one from the Crystallography Open Database"}, "values": {"band_gap_eV": 4.73, "gap_type": "indirect, but nearly direct", "valence_top_at": "zone-boundary point k = (0, 0, 0.5)", "conduction_bottom_at": "zone-boundary point k = (0.5, 0, −0.5)", "least_direct_gap_eV": 4.76, "least_direct_gap_at": "zone-boundary point k = (0, 0, 0.5)", "band_gap_with_spin_orbit_eV": 4.73}, "ground_state": {"method": "r²SCAN+rVV10", "program": "dft", "energy_above_hull_meV_per_atom": 177, "band_gap_eV": 3.95, "magnetic_order": "none"}, "notes_on_the_results": {"notes": ["Spin–orbit coupling doesn't change the gap in r²SCAN on this structure, and so is taken not to change HSE06's."]}, "run_times": {"this_property": ["HSE06 single point with band energies (56 atoms, 12 k-points, bands at 6 k-points): 54 s on 32 vCPUs (Intel Xeon).", "r²SCAN single point, 2 runs (56 atoms): 7 s (20 k-points) and 24 s (60 k-points) on 16 vCPUs (AMD EPYC).", "r²SCAN single point with band energies, 3 runs (56 atoms, 20 k-points): from 18 s (bands at 39 k-points) to 24 s (bands at 70 k-points) on 16 vCPUs (AMD EPYC), summing to 61 s.", "r²SCAN+SOC single point with band energies (56 atoms, 20 k-points, with a search for the band edges over many further k-points): 2.6 min on 16 vCPUs (AMD EPYC).", "Together these used 95 vCPU-minutes.", "Of these, the runs added for a study of the band edges with spin–orbit coupling (methods run: r²SCAN, r²SCAN+SOC) used 66 vCPU-minutes.", "A calculation may also rest on runs that weren't added for it."]}}